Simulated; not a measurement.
{"material": "amorphous Sc₀.₈B₀.₂O₁.₅ on InGaAs₂", "family": "amorphous insulators on silicon, germanium and other cubic channels", "design": {"channel": "InGaAs2", "host": "Sc", "guest": "B", "share": 0.2, "nitrogen": 0}, "what": "one periodic stack of amorphous Sc₀.₈B₀.₂O₁.₅ and InGaAs₂(001), with two interfaces", "formula": "Ga24In24Sc48As40B12O102", "method": "A stack is periodic, with two abrupt interfaces on InGaAs₂(001), and has no native oxide, interlayer, hydrogen or fixed charge. Both of the channel's faces end in Ga and In. The insulator has just enough extra anions to take the electrons of the faces' cut bonds. The channel is an unstrained, ordered cell of eight atoms, and not a random alloy. The insulator was melted and quenched between the faces by the learned potential PET-MAD, with every mass set to 25 u, under restraints that keep the channel whole, its back bonds free of anions, the anions apart and the film unpolarised. Then r²SCAN relaxed it for up to about eight steps at one k-point, with the channel's inner planes held, and lined up the two sides by the potentials at their atoms. The insulator's edges are medians over 6 cells of the glass alone, which PET-MAD quenched and r²SCAN relaxed. They are from PBE0 with 1/ε∞ of exact exchange, in one snapshot of PET-MAD's zero-point and 300 K vibrations. The channel's edges are HSE06's at r²SCAN's lattice, with the valence edge raised as spin–orbit coupling raises r²SCAN's. The code is our DFT code, but for the channel's lattice and spin–orbit shift and the glass's ε∞, which are VASP's.", "check_against_measurements": {"summary": "This method failed its check, against internal photoemission from one group on 12 channels and photoemission from seven groups on silicon. Between channels, a change in the insulator's conduction edge over the channel's valence edge was 0.68 eV off (root mean square), where 0.5 was allowed and predicting no change gives 0.70. A change of insulator was 0.69 eV off for electrons, against 0.64, and 0.87 for holes, against 0.92. Without silica, both were about twice as far off as predicting no change. Against internal photoemission, the conduction edges of insulators other than silica lay 0.5 eV too low on silicon, on average, and 0.5 eV too high on germanium. Barriers for holes were 0.7 eV too high on average, and Al₂O₃'s and HfO₂'s on silicon 0.9 to 2.3 eV too high. Nine of the alloy channels weren't compared, SiGe among them. The channel's gap, which the barrier for electrons subtracts, is unchecked, as are the density, the permittivity and the bonds.", "properties": {}}, "caveats": ["The potential feels no long-range field, and it sets where the ions near the interface end up, and so the interface's dipole. Melting eight pairs again in r²SCAN moved their mean barriers by up to 0.7 eV, and the standard errors leave that out.", "A stack has a gap if r²SCAN gives it over 0.3 eV at its one k-point. The others are averaged in, and the mean is unsound if they are the majority.", "By our own rule, a cell is partly crystallised if its cations' strongest Bragg peak is over half a perfect crystal's. Glassy ones have 0.15 to 0.4 of it, and some lie between.", "The hybrid's gaps of these glasses can miss those of real films by about 2 eV either way. Silica's is 9.9 eV against a measured 8.9 (Afanas'ev and Stesmans, 2000)."], "this_stack": {"electron_barrier_ev": 2.949, "hole_barrier_ev": 2.959, "r2scan_gap_at_one_k_point_ev": 1.437}, "mean_of_all_stacks": {"electron_barrier_ev": 3.041, "hole_barrier_ev": 2.868, "percent_with_a_gap": 100.0}, "partly_crystallised": false, "strongest_bragg_peak_of_the_cations": 0.154, "mean_atom_of_the_channel_faces": {"bonds_to_insulator_anions": 2.125, "bonds_to_insulator_cations": 0.062, "bonds_along_the_face": 0.0, "share_with_under_four_bonds": 0.125}, "largest_force_left_ev_angstrom": 0.157, "quench_ps": 14.1, "structure_from_learned_potential": {"lattice_angstrom": [[11.782, 0.0, 0.0], [0.0, 11.782, 0.0], [0.0, 0.0, 31.985]], "sites_fractional": [["Ga", 0.0225, 0.0395, 0.4675], ["In", 0.2541, 0.2491, 0.4646], ["Ga", 0.0162, 0.5353, 0.4623], ["In", 0.2372, 0.7528, 0.4574], ["Ga", 0.4907, 0.9268, 0.4571], ["In", 0.7385, 0.2483, 0.4524], ["Ga", 0.51, 0.5074, 0.4543], ["In", 0.7153, 0.7509, 0.4661], ["As", 0.1151, 0.3796, 0.4197], ["As", 0.3981, 0.1195, 0.4214], ["As", 0.1029, 0.8871, 0.4166], ["As", 0.3848, 0.6324, 0.4137], ["As", 0.6179, 0.381, 0.4086], ["As", 0.8956, 0.1334, 0.4156], ["As", 0.6214, 0.8618, 0.4042], ["As", 0.8775, 0.6377, 0.4182], ["Ga", 0.0066, 0.2591, 0.3685], ["In", 0.2531, 0.0053, 0.3721], ["Ga", 0.9971, 0.7529, 0.3702], ["In", 0.2494, 0.4986, 0.3697], ["Ga", 0.497, 0.2441, 0.3689], ["In", 0.7585, 0.0067, 0.3674], ["Ga", 0.4949, 0.7447, 0.3638], ["In", 0.7612, 0.5097, 0.3679], ["As", 0.1151, 0.125, 0.3223], ["As", 0.385, 0.375, 0.3223], ["As", 0.1151, 0.625, 0.3223], ["As", 0.385, 0.875, 0.3223], ["As", 0.6151, 0.125, 0.3223], ["As", 0.885, 0.375, 0.3223], ["As", 0.6151, 0.625, 0.3223], ["As", 0.885, 0.875, 0.3223], ["Ga", 0.0, 0.0, 0.2763], ["In", 0.25, 0.25, 0.2763], ["Ga", 0.0, 0.5, 0.2763], ["In", 0.25, 0.75, 0.2763], ["Ga", 0.5, 0.0, 0.2763], ["In", 0.75, 0.25, 0.2763], ["Ga", 0.5, 0.5, 0.2763], ["In", 0.75, 0.75, 0.2763], ["As", 0.1151, 0.375, 0.2302], ["As", 0.385, 0.125, 0.2302], ["As", 0.1151, 0.875, 0.2302], ["As", 0.385, 0.625, 0.2302], ["As", 0.6151, 0.375, 0.2302], ["As", 0.885, 0.125, 0.2302], ["As", 0.6151, 0.875, 0.2302], ["As", 0.885, 0.625, 0.2302], ["Ga", 0.0, 0.25, 0.1842], ["In", 0.25, 0.0, 0.1842], ["Ga", 0.0, 0.75, 0.1842], ["In", 0.25, 0.5, 0.1842], ["Ga", 0.5, 0.25, 0.1842], ["In", 0.75, 0.0, 0.1842], ["Ga", 0.5, 0.75, 0.1842], ["In", 0.75, 0.5, 0.1842], ["As", 0.1151, 0.125, 0.1381], ["As", 0.385, 0.375, 0.1381], ["As", 0.1151, 0.625, 0.1381], ["As", 0.385, 0.875, 0.1381], ["As", 0.6151, 0.125, 0.1381], ["As", 0.885, 0.375, 0.1381], ["As", 0.6151, 0.625, 0.1381], ["As", 0.885, 0.875, 0.1381], ["Ga", 0.0, 0.001, 0.089], ["In", 0.2578, 0.246, 0.0919], ["Ga", 0.0095, 0.4935, 0.0924], ["In", 0.2539, 0.752, 0.09], ["Ga", 0.5047, 0.9926, 0.0894], ["In", 0.7525, 0.25, 0.0906], ["Ga", 0.5027, 0.4968, 0.0909], ["In", 0.751, 0.7528, 0.0904], ["As", 0.1497, 0.3925, 0.0462], ["As", 0.3859, 0.1186, 0.0429], ["As", 0.128, 0.8833, 0.0395], ["As", 0.4032, 0.634, 0.0444], ["As", 0.6181, 0.3734, 0.0418], ["As", 0.8961, 0.14, 0.0429], ["As", 0.6354, 0.8886, 0.0404], ["As", 0.8971, 0.6216, 0.0483], ["Ga", 0.031, 0.2683, 0.005], ["In", 0.222, 0.0478, 0.9898], ["Ga", 0.0365, 0.7255, 0.0023], ["In", 0.2745, 0.5362, 0.9896], ["Ga", 0.522, 0.2223, 0.9985], ["In", 0.7711, 0.0261, 0.9888], ["Ga", 0.5374, 0.7433, 0.9983], ["In", 0.7487, 0.5175, 0.0008], ["O", 0.1679, 0.0899, 0.4805], ["Sc", 0.8926, 0.4584, 0.5699], ["O", 0.4126, 0.484, 0.7834], ["Sc", 0.4306, 0.9246, 0.9127], ["O", 0.4365, 0.0656, 0.7619], ["Sc", 0.5091, 0.1305, 0.8172], ["O", 0.6347, 0.1388, 0.9726], ["O", 0.2926, 0.8197, 0.7942], ["O", 0.7566, 0.9039, 0.5607], ["O", 0.0829, 0.8837, 0.8229], ["O", 0.7743, 0.7369, 0.8626], ["O", 0.0273, 0.6832, 0.8522], ["O", 0.672, 0.2253, 0.6693], ["O", 0.0424, 0.386, 0.6041], ["Sc", 0.0481, 0.9646, 0.5658], ["O", 0.9534, 0.599, 0.5964], ["Sc", 0.0755, 0.28, 0.9131], ["B", 0.6629, 0.471, 0.5918], ["O", 0.9364, 0.8712, 0.6648], ["O", 0.3175, 0.0409, 0.9351], ["Sc", 0.7268, 0.2518, 0.7923], ["B", 0.3528, 0.415, 0.5148], ["O", 0.6942, 0.5102, 0.5508], ["O", 0.1954, 0.6809, 0.6565], ["Sc", 0.0589, 0.3202, 0.6706], ["O", 0.3432, 0.4262, 0.7063], ["Sc", 0.9221, 0.7997, 0.8269], ["Sc", 0.9833, 0.0959, 0.7466], ["Sc", 0.478, 0.8264, 0.544], ["O", 0.9239, 0.2743, 0.5626], ["Sc", 0.1551, 0.8954, 0.7668], ["O", 0.5881, 0.5643, 0.8911], ["O", 0.8409, 0.7658, 0.5129], ["O", 0.0597, 0.0267, 0.6885], ["O", 0.647, 0.5926, 0.7891], ["O", 0.1097, 0.1733, 0.9672], ["Sc", 0.4414, 0.8867, 0.7625], ["Sc", 0.3691, 0.1825, 0.9054], ["Sc", 0.2235, 0.786, 0.6063], ["O", 0.0388, 0.7808, 0.7467], ["B", 0.0283, 0.9411, 0.6624], ["O", 0.4763, 0.6567, 0.6592], ["O", 0.5888, 0.8607, 0.4967], ["Sc", 0.0739, 0.6223, 0.7197], ["Sc", 0.9933, 0.5286, 0.94], ["O", 0.2087, 0.2255, 0.6783], ["Sc", 0.3456, 0.3148, 0.6561], ["O", 0.625, 0.5891, 0.486], ["O", 0.4559, 0.2815, 0.9499], ["O", 0.4385, 0.398, 0.8683], ["O", 0.5107, 0.0789, 0.8907], ["O", 0.5922, 0.4559, 0.7107], ["O", 0.9388, 0.8188, 0.5729], ["O", 0.2698, 0.335, 0.5201], ["O", 0.5756, 0.8837, 0.5966], ["O", 0.9568, 0.5202, 0.5165], ["O", 0.8754, 0.1449, 0.796], ["B", 0.888, 0.3208, 0.7179], ["O", 0.7347, 0.1425, 0.6033], ["O", 0.9859, 0.2603, 0.7268], ["O", 0.5597, 0.6621, 0.5515], ["Sc", 0.6019, 0.6205, 0.7313], ["O", 0.1192, 0.6085, 0.9752], ["Sc", 0.4491, 0.0404, 0.6078], ["O", 0.5891, 0.9018, 0.7949], ["O", 0.1474, 0.08, 0.7703], ["Sc", 0.8904, 0.7226, 0.6345], ["O", 0.6554, 0.3373, 0.9054], ["Sc", 0.3299, 0.5876, 0.6835], ["Sc", 0.51, 0.43, 0.9219], ["Sc", 0.716, 0.3844, 0.6762], ["O", 0.9909, 0.3669, 0.9615], ["O", 0.0531, 0.1774, 0.863], ["Sc", 0.1916, 0.0954, 0.6315], ["Sc", 0.1897, 0.7725, 0.85], ["O", 0.5867, 0.0651, 0.6459], ["O", 0.1602, 0.6532, 0.5755], ["O", 0.4775, 0.6616, 0.8344], ["B", 0.3622, 0.9325, 0.6848], ["O", 0.9464, 0.033, 0.5198], ["Sc", 0.8908, 0.1196, 0.8576], ["Sc", 0.3583, 0.6502, 0.789], ["O", 0.7973, 0.7962, 0.7829], ["O", 0.7787, 0.0445, 0.918], ["O", 0.3291, 0.9506, 0.6437], ["Sc", 0.4288, 0.5768, 0.5911], ["Sc", 0.2292, 0.4395, 0.7614], ["B", 0.0061, 0.2768, 0.5929], ["O", 0.3528, 0.1738, 0.6183], ["Sc", 0.7223, 0.647, 0.9161], ["O", 0.7227, 0.3929, 0.8374], ["O", 0.438, 0.2232, 0.7015], ["O", 0.9214, 0.6577, 0.6896], ["O", 0.9017, 0.9043, 0.9825], ["Sc", 0.8698, 0.8032, 0.7252], ["O", 0.1877, 0.3882, 0.8231], ["Sc", 0.0729, 0.5321, 0.8313], ["Sc", 0.8185, 0.1353, 0.5503], ["O", 0.7567, 0.4375, 0.6141], ["Sc", 0.2633, 0.9922, 0.522], ["O", 0.2482, 0.6104, 0.7395], ["O", 0.7209, 0.1963, 0.5102], ["B", 0.6234, 0.5882, 0.53], ["Sc", 0.5553, 0.4857, 0.828], ["Sc", 0.1394, 0.5375, 0.6212], ["Sc", 0.7285, 0.8977, 0.8892], ["Sc", 0.0297, 0.6776, 0.5397], ["Sc", 0.4517, 0.6893, 0.8961], ["B", 0.6881, 0.857, 0.5917], ["O", 0.3602, 0.8665, 0.4853], ["O", 0.9502, 0.7278, 0.9526], ["O", 0.0772, 0.4598, 0.8919], ["O", 0.6913, 0.7435, 0.7016], ["O", 0.3759, 0.5022, 0.5407], ["Sc", 0.7534, 0.9885, 0.7869], ["Sc", 0.6565, 0.1598, 0.9084], ["Sc", 0.5781, 0.7873, 0.6593], ["O", 0.4779, 0.9171, 0.6942], ["Sc", 0.2887, 0.1376, 0.7335], ["O", 0.8441, 0.9503, 0.8441], ["Sc", 0.1983, 0.2131, 0.823], ["O", 0.1549, 0.8615, 0.5384], ["Sc", 0.2752, 0.448, 0.8755], ["O", 0.6779, 0.1293, 0.8388], ["O", 0.7661, 0.8073, 0.9411], ["O", 0.6685, 0.1128, 0.7543], ["Sc", 0.6392, 0.7447, 0.8198], ["O", 0.0404, 0.1904, 0.6181], ["O", 0.89, 0.3686, 0.6783], ["O", 0.0642, 0.5154, 0.7692], ["O", 0.4147, 0.9906, 0.5507], ["O", 0.2809, 0.2721, 0.7665], ["O", 0.3723, 0.7479, 0.5843], ["O", 0.8284, 0.2655, 0.8819], ["O", 0.6267, 0.6295, 0.9734], ["O", 0.5728, 0.8266, 0.8825], ["O", 0.1134, 0.6484, 0.4833], ["O", 0.3079, 0.4846, 0.6279], ["O", 0.4166, 0.4029, 0.4778], ["B", 0.67, 0.1461, 0.6375], ["O", 0.2384, 0.2939, 0.9002], ["O", 0.1841, 0.0656, 0.57], ["O", 0.3248, 0.8113, 0.8857], ["B", 0.7402, 0.34, 0.8749], ["O", 0.8215, 0.5286, 0.9393], ["O", 0.3469, 0.1551, 0.8419], ["B", 0.8441, 0.8304, 0.5475], ["O", 0.7905, 0.3317, 0.7393], ["O", 0.4685, 0.7199, 0.7466], ["Sc", 0.4694, 0.3622, 0.7431], ["O", 0.728, 0.7747, 0.6181], ["O", 0.1149, 0.474, 0.6813], ["O", 0.5525, 0.2888, 0.7922], ["O", 0.4587, 0.797, 0.953], ["B", 0.8733, 0.8153, 0.9587], ["O", 0.2894, 0.9404, 0.7178], ["O", 0.8708, 0.9725, 0.7408], ["O", 0.5575, 0.4662, 0.6061], ["O", 0.1005, 0.9274, 0.6268], ["O", 0.3584, 0.5366, 0.9287], ["Sc", 0.5579, 0.1045, 0.71], ["O", 0.2367, 0.604, 0.8379]]}, "structure_after_r2scan": {"lattice_angstrom": [[11.782, 0.0, 0.0], [0.0, 11.782, 0.0], [0.0, 0.0, 31.985]], "sites_fractional": [["Ga", 0.008, 0.0325, 0.4685], ["In", 0.2421, 0.2329, 0.4605], ["Ga", 1.0, 0.5208, 0.4646], ["In", 0.2005, 0.7578, 0.4692], ["Ga", 0.4772, 0.9053, 0.4598], ["In", 0.7256, 0.2495, 0.455], ["Ga", 0.491, 0.5015, 0.4537], ["In", 0.6983, 0.7315, 0.4679], ["As", 0.1093, 0.3757, 0.42], ["As", 0.3942, 0.1095, 0.4212], ["As", 0.0903, 0.8824, 0.4163], ["As", 0.3678, 0.639, 0.4187], ["As", 0.6054, 0.3776, 0.4089], ["As", 0.8858, 0.1365, 0.4175], ["As", 0.6154, 0.8573, 0.407], ["As", 0.8699, 0.6318, 0.4193], ["Ga", 0.003, 0.2566, 0.3688], ["In", 0.2478, 0.9978, 0.3724], ["Ga", 0.9912, 0.7461, 0.37], ["In", 0.2476, 0.499, 0.3712], ["Ga", 0.4906, 0.2383, 0.3686], ["In", 0.754, 0.0033, 0.3691], ["Ga", 0.4878, 0.7391, 0.366], ["In", 0.7547, 0.5032, 0.3685], ["As", 0.1151, 0.125, 0.3223], ["As", 0.385, 0.375, 0.3223], ["As", 0.1151, 0.625, 0.3223], ["As", 0.385, 0.875, 0.3223], ["As", 0.6151, 0.125, 0.3223], ["As", 0.885, 0.375, 0.3223], ["As", 0.6151, 0.625, 0.3223], ["As", 0.885, 0.875, 0.3223], ["Ga", 0.0, 0.0, 0.2763], ["In", 0.25, 0.25, 0.2763], ["Ga", 0.0, 0.5, 0.2763], ["In", 0.25, 0.75, 0.2763], ["Ga", 0.5, 0.0, 0.2763], ["In", 0.75, 0.25, 0.2763], ["Ga", 0.5, 0.5, 0.2763], ["In", 0.75, 0.75, 0.2763], ["As", 0.1151, 0.375, 0.2302], ["As", 0.385, 0.125, 0.2302], ["As", 0.1151, 0.875, 0.2302], ["As", 0.385, 0.625, 0.2302], ["As", 0.6151, 0.375, 0.2302], ["As", 0.885, 0.125, 0.2302], ["As", 0.6151, 0.875, 0.2302], ["As", 0.885, 0.625, 0.2302], ["Ga", 0.0, 0.25, 0.1842], ["In", 0.25, 0.0, 0.1842], ["Ga", 0.0, 0.75, 0.1842], ["In", 0.25, 0.5, 0.1842], ["Ga", 0.5, 0.25, 0.1842], ["In", 0.75, 0.0, 0.1842], ["Ga", 0.5, 0.75, 0.1842], ["In", 0.75, 0.5, 0.1842], ["As", 0.1151, 0.125, 0.1381], ["As", 0.385, 0.375, 0.1381], ["As", 0.1151, 0.625, 0.1381], ["As", 0.385, 0.875, 0.1381], ["As", 0.6151, 0.125, 0.1381], ["As", 0.885, 0.375, 0.1381], ["As", 0.6151, 0.625, 0.1381], ["As", 0.885, 0.875, 0.1381], ["Ga", 0.9978, 0.0006, 0.0893], ["In", 0.2566, 0.2465, 0.0924], ["Ga", 0.0076, 0.4944, 0.0929], ["In", 0.2515, 0.7536, 0.0903], ["Ga", 0.5026, 0.9938, 0.0905], ["In", 0.75, 0.2509, 0.0906], ["Ga", 0.501, 0.4962, 0.0915], ["In", 0.7502, 0.7534, 0.0906], ["As", 0.1442, 0.3908, 0.0469], ["As", 0.3773, 0.112, 0.0445], ["As", 0.12, 0.8788, 0.0402], ["As", 0.3954, 0.6287, 0.0465], ["As", 0.61, 0.3703, 0.042], ["As", 0.8923, 0.1378, 0.0436], ["As", 0.6292, 0.8884, 0.0423], ["As", 0.8916, 0.6179, 0.049], ["Ga", 0.0242, 0.2675, 0.0061], ["In", 0.2105, 0.0427, 0.9921], ["Ga", 0.0274, 0.7207, 0.0029], ["In", 0.2624, 0.5299, 0.9925], ["Ga", 0.5105, 0.2158, 0.0003], ["In", 0.763, 0.0218, 0.9911], ["Ga", 0.5282, 0.7405, 0.0027], ["In", 0.7421, 0.5137, 0.0019], ["O", 0.1523, 0.0836, 0.482], ["Sc", 0.8528, 0.4379, 0.5701], ["O", 0.4425, 0.4904, 0.7799], ["Sc", 0.4155, 0.9084, 0.9165], ["O", 0.4203, 0.0522, 0.7631], ["Sc", 0.5032, 0.0972, 0.82], ["O", 0.6256, 0.1342, 0.9762], ["O", 0.2723, 0.8022, 0.7991], ["O", 0.721, 0.866, 0.5639], ["O", 0.0632, 0.8677, 0.8282], ["O", 0.7523, 0.7324, 0.8649], ["O", 0.0088, 0.6654, 0.8564], ["O", 0.6656, 0.1948, 0.6729], ["O", 0.0214, 0.3813, 0.608], ["Sc", 0.0329, 0.9378, 0.5629], ["O", 0.8937, 0.5831, 0.5941], ["Sc", 0.0628, 0.2725, 0.9143], ["B", 0.6275, 0.4399, 0.5935], ["O", 0.9114, 0.8599, 0.6682], ["O", 0.303, 0.0283, 0.9376], ["Sc", 0.7092, 0.2367, 0.7949], ["B", 0.331, 0.3957, 0.5137], ["O", 0.6641, 0.4831, 0.5532], ["O", 0.1801, 0.661, 0.6659], ["Sc", 0.0433, 0.3001, 0.6728], ["O", 0.3251, 0.4008, 0.7096], ["Sc", 0.9006, 0.7851, 0.8322], ["Sc", 0.9691, 0.0859, 0.7495], ["Sc", 0.4508, 0.8033, 0.5469], ["O", 0.9099, 0.2637, 0.5658], ["Sc", 0.1335, 0.8797, 0.7726], ["O", 0.575, 0.5526, 0.8989], ["O", 0.8221, 0.7411, 0.5164], ["O", 0.0388, 0.0181, 0.6865], ["O", 0.6474, 0.5859, 0.796], ["O", 0.1055, 0.1733, 0.969], ["Sc", 0.4184, 0.8777, 0.7699], ["Sc", 0.3579, 0.1639, 0.9065], ["Sc", 0.2039, 0.7691, 0.6183], ["O", 0.0191, 0.7638, 0.7513], ["B", 0.0036, 0.9274, 0.6633], ["O", 0.4657, 0.6373, 0.6802], ["O", 0.5644, 0.8285, 0.4999], ["Sc", 0.0589, 0.6132, 0.7226], ["Sc", 0.9842, 0.5253, 0.9398], ["O", 0.192, 0.2061, 0.6831], ["Sc", 0.3332, 0.2871, 0.6599], ["O", 0.6122, 0.5711, 0.4881], ["O", 0.4413, 0.2657, 0.9508], ["O", 0.4249, 0.3921, 0.8687], ["O", 0.5025, 0.0599, 0.895], ["O", 0.5818, 0.4268, 0.7148], ["O", 0.9129, 0.8072, 0.5756], ["O", 0.2633, 0.3028, 0.5183], ["O", 0.5454, 0.8477, 0.6026], ["O", 0.9285, 0.4958, 0.5173], ["O", 0.8613, 0.1306, 0.7984], ["B", 0.8783, 0.3106, 0.7218], ["O", 0.7293, 0.1123, 0.6066], ["O", 0.9789, 0.2547, 0.7317], ["O", 0.5282, 0.6335, 0.5524], ["Sc", 0.5776, 0.5917, 0.7397], ["O", 0.1097, 0.604, 0.9757], ["Sc", 0.4323, 0.0052, 0.6147], ["O", 0.562, 0.9132, 0.807], ["O", 0.1293, 0.0606, 0.772], ["Sc", 0.8724, 0.7089, 0.6361], ["O", 0.6425, 0.3266, 0.9082], ["Sc", 0.3155, 0.5609, 0.6887], ["Sc", 0.4944, 0.4147, 0.9234], ["Sc", 0.701, 0.3567, 0.6801], ["O", 0.982, 0.365, 0.9629], ["O", 0.0387, 0.1691, 0.8648], ["Sc", 0.1679, 0.0737, 0.635], ["Sc", 0.1731, 0.7585, 0.8551], ["O", 0.5766, 0.0377, 0.6486], ["O", 0.1062, 0.6551, 0.5883], ["O", 0.4623, 0.6425, 0.8416], ["B", 0.3425, 0.9069, 0.6906], ["O", 0.9301, 0.0216, 0.5215], ["Sc", 0.8757, 0.1101, 0.8609], ["Sc", 0.3459, 0.6327, 0.7946], ["O", 0.7745, 0.7961, 0.7867], ["O", 0.767, 0.0382, 0.921], ["O", 0.3067, 0.9144, 0.6493], ["Sc", 0.3942, 0.5496, 0.5869], ["Sc", 0.1869, 0.4117, 0.7556], ["B", 0.9921, 0.2717, 0.5957], ["O", 0.3338, 0.1391, 0.6255], ["Sc", 0.7074, 0.646, 0.9193], ["O", 0.7053, 0.3772, 0.8397], ["O", 0.4261, 0.2049, 0.7036], ["O", 0.9133, 0.6434, 0.6901], ["O", 0.8924, 0.9004, 0.9857], ["Sc", 0.851, 0.7889, 0.7289], ["O", 0.1766, 0.3836, 0.8217], ["Sc", 0.0613, 0.5193, 0.8325], ["Sc", 0.8076, 0.1262, 0.5522], ["O", 0.7187, 0.4022, 0.6162], ["Sc", 0.2513, 0.9914, 0.5236], ["O", 0.2375, 0.583, 0.7456], ["O", 0.7124, 0.1978, 0.5137], ["B", 0.6, 0.5653, 0.5314], ["Sc", 0.5518, 0.4824, 0.8327], ["Sc", 0.1224, 0.5206, 0.6275], ["Sc", 0.7075, 0.8938, 0.8911], ["Sc", 0.9869, 0.6519, 0.5431], ["Sc", 0.4355, 0.674, 0.9027], ["B", 0.6588, 0.8249, 0.5971], ["O", 0.3442, 0.8621, 0.4883], ["O", 0.9413, 0.7275, 0.9536], ["O", 0.0719, 0.4475, 0.8934], ["O", 0.6774, 0.7207, 0.7106], ["O", 0.3229, 0.4887, 0.5386], ["Sc", 0.7459, 0.9771, 0.791], ["Sc", 0.6426, 0.1511, 0.9121], ["Sc", 0.5649, 0.7662, 0.6699], ["O", 0.459, 0.8985, 0.6993], ["Sc", 0.2723, 0.1205, 0.7377], ["O", 0.8322, 0.9406, 0.8485], ["Sc", 0.1919, 0.2068, 0.8296], ["O", 0.1388, 0.8557, 0.5274], ["Sc", 0.2616, 0.4391, 0.8768], ["O", 0.672, 0.1176, 0.8434], ["O", 0.7572, 0.8083, 0.9425], ["O", 0.6547, 0.0924, 0.7576], ["Sc", 0.6114, 0.7404, 0.8209], ["O", 0.0322, 0.1857, 0.6201], ["O", 0.8764, 0.3524, 0.6813], ["O", 0.0391, 0.5029, 0.7704], ["O", 0.3959, 0.9675, 0.5573], ["O", 0.266, 0.2564, 0.7702], ["O", 0.3412, 0.7192, 0.5879], ["O", 0.8197, 0.2605, 0.8853], ["O", 0.6251, 0.6346, 0.9786], ["O", 0.5549, 0.8094, 0.8893], ["O", 0.0884, 0.6328, 0.4906], ["O", 0.2853, 0.4697, 0.6306], ["O", 0.4074, 0.3946, 0.4804], ["B", 0.6625, 0.1166, 0.6405], ["O", 0.2255, 0.2745, 0.8944], ["O", 0.1638, 0.0406, 0.5735], ["O", 0.3086, 0.795, 0.8904], ["B", 0.7277, 0.3291, 0.8777], ["O", 0.8126, 0.5276, 0.9405], ["O", 0.3385, 0.1297, 0.8438], ["B", 0.8164, 0.8067, 0.5509], ["O", 0.7809, 0.3166, 0.7433], ["O", 0.4768, 0.7218, 0.7645], ["Sc", 0.4543, 0.3426, 0.7482], ["O", 0.7053, 0.7536, 0.6262], ["O", 0.1038, 0.4519, 0.688], ["O", 0.5368, 0.2594, 0.7939], ["O", 0.4387, 0.785, 0.9588], ["B", 0.8639, 0.8143, 0.9603], ["O", 0.2703, 0.919, 0.7234], ["O", 0.8648, 0.9572, 0.7448], ["O", 0.5193, 0.4381, 0.6053], ["O", 0.0761, 0.9047, 0.6281], ["O", 0.3438, 0.5209, 0.932], ["Sc", 0.5441, 0.0851, 0.7129], ["O", 0.2235, 0.5929, 0.8425]]}, "definitions": "The barrier for holes is the channel's valence edge less the insulator's, and that for electrons is the insulator's conduction edge less the channel's. By our own rule, the glass's valence edge passes over one filled level for every 20 anions, which in oxides usually puts it 0.2 to 0.7 eV under the highest, and with nitrogen can put it further. Its conduction edge passes over up to as many empty levels that are spread over fewer than ten atoms.", "run_times": ["r²SCAN and HSE06 on the channel's crystal in our DFT code (8 atoms): 279 s on 16 vCPUs (AMD EPYC).", "melt, quench and vibrations of the glass with PET-MAD, 6 runs (110 atoms): 2,205 to 3,128 s each on 4 vCPUs (AMD EPYC).", "r²SCAN relaxation of the glass in our DFT code, 6 runs (110 atoms): 104 to 653 s each on 16 vCPUs (AMD EPYC, Intel Xeon).", "levels of the glass in our DFT code, once with HSE06 and twice with dielectric-dependent PBE0, 6 runs (110 atoms): 317 to 787 s each on 16 vCPUs (AMD EPYC, Intel Xeon).", "melt and quench of the insulator on the channel with PET-MAD, 10 runs (250 atoms): 962 to 1,588 s each on 16 vCPUs (AMD EPYC).", "r²SCAN relaxation of the stack in our DFT code, 10 runs (250 atoms): 298 to 960 s each on 16 vCPUs (AMD EPYC, Intel Xeon)."]}